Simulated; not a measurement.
{"formula": "NaBaIrH6", "space_group": "F-43m", "property": "elastic stiffness", "method": {"name": "r²SCAN, from the stresses under strains of about 1% with the atoms relaxed, at 0 K", "program": "dft", "known_error": "In our tests of r²SCAN on semiconductors and insulators without moments, the bulk modulus was typically 6% from the measured one (167 crystals), and the shear modulus 4%, mostly too high (57)."}, "notes": ["The constants are the independent ones, in Voigt's notation.", "The first three moduli are a polycrystal's, as Hill's means of Reuss's and Voigt's bounds, and they give the sound speeds and the Debye temperature. The hydrostatic bulk modulus is a single crystal's, in the limit of zero pressure. The minimum conductivity is Cahill's estimate of what vibrations alone would carry in the same solid fully disordered, at high temperature, and isn't the crystal's.", "An elastically stable crystal can still have unstable vibrations.", "The values leave out spin–orbit coupling.", "The remaining notes are on the crystal's structure and ground state.", "The gap in r²SCAN is typically 20 to 30% too narrow, by our tests.", "With spin–orbit coupling a gap in r²SCAN is usually too narrow, so it needn't be nearer the real one than the gap without."], "structure": {"cell": {"a": 7.789}, "sites": [["Na", "4a", 0, 0, 0], ["Ba", "4b", 0.5, 0.5, 0.5], ["Ir", "4c", 0.25, 0.25, 0.25], ["H", "24g", 0.0351, 0.25, 0.25]], "relaxed_in": "r²SCAN", "starting_structure": "a calculated one from the Materials Project"}, "values": {"bulk_modulus_GPa": 36.4, "shear_modulus_GPa": 15.5, "young_modulus_GPa": 40.8, "poisson_ratio": 0.31, "elastically_stable": true, "elastic_constants_GPa": {"C11": 64.2, "C12": 22.5, "C44": 12.7}, "density_g_per_cm3": 5.04, "hydrostatic_bulk_modulus_GPa": 36.4, "bulk_modulus_bounds_GPa": [36.4, 36.4], "shear_modulus_bounds_GPa": [15.1, 16.0], "universal_anisotropy_index": 0.29, "bulk_over_shear_modulus": 2.35, "young_moduli_along_x_y_z_GPa": [52.5, 52.5, 52.5], "linear_compressibilities_along_x_y_z_per_TPa": [9.16, 9.16, 9.16], "longitudinal_sound_speed_km_per_s": 3.37, "transverse_sound_speed_km_per_s": 1.75, "mean_sound_speed_km_per_s": 1.96, "debye_temperature_K": 248, "minimum_lattice_thermal_conductivity_W_per_m_K": 0.69}, "ground_state": {"method": "r²SCAN", "program": "dft", "energy_above_hull_meV_per_atom": 0, "magnetic_order": "none"}, "run_times": {"this_property": ["r²SCAN relaxation in a fixed cell for the elastic constants, 3 runs (9 atoms, 6×6×6 k-mesh): from 16 s (3 steps) to 21 s (5 steps) on 4 vCPUs (AMD EPYC), summing to 55 s."]}}